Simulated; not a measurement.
{"formula": "CsKReF6", "space_group": "P-31c", "property": "a calculation that gave no result", "of": {"calculation": "magnetocrystalline anisotropy", "settings": {"functional": "r2SCAN", "self-consistent": false}}, "method": {"name": "magnetocrystalline anisotropy, for the crystal as relaxed in r²SCAN", "program": "dft"}, "notes": ["The remaining notes are on the crystal's structure and ground state.", "With spin–orbit coupling a gap in r²SCAN is usually too narrow, so it needn't be nearer the real one than the gap without.", "The magnetic orders were compared without spin–orbit coupling, which is strong on Re, and can change which is lowest.", "r²SCAN can choose the wrong magnetic order, or give one to a crystal that really has none."], "caution": "The crystal's structure or ground state is in some doubt; see the notes after the results.", "structure": {"cell": {"a": 6.388, "c": 11.46}, "sites": [["Cs", "2b", 0, 0, 0], ["K", "2c", "1/3", "2/3", 0.25], ["Re", "2d", "2/3", "1/3", 0.25], ["F", "12i", 0.077, 0.4145, 0.6536]], "relaxed_in": "r²SCAN", "starting_structure": "a calculated one from the Alexandria database"}, "ground_state": {"method": "r²SCAN", "program": "dft", "energy_above_hull_meV_per_atom": 43, "magnetic_order": "ferromagnetic", "kind_of_order_is_decided_in_this_method": false}, "notes_on_the_results": {"notes": ["The anisotropy is not settled, since the spins' response to spin–orbit coupling could not be solved in second variation. Self-consistent runs, which don't need that response, weren't made.", "The remaining notes are on the crystal's structure and ground state.", "The magnetic order is undecided, since the lowest states are too close to rank with confidence.", "Without a U, the gap in r²SCAN of a compound with moments on an open d shell can be several times too narrow."]}, "run_times": {"this_calculation": ["r²SCAN single point with force-theorem magnetic anisotropy, stopped by an error (18 atoms, 32 k-points, spin-polarised): 22 s on 16 vCPUs (Intel Xeon).", "r²SCAN single point (18 atoms, 32 k-points, spin-polarised): 29 s on 4 vCPUs (Intel Xeon).", "pymatgen, Ewald sums of magnetic dipoles: 1 s on 4 vCPUs (AMD EPYC).", "Together these used 7.9 vCPU-minutes."]}}